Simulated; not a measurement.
{"formula": "C4H6CdO6", "space_group": "P-1", "property": "orbital make-up of the electronic states", "method": {"name": "r²SCAN+rVV10, with Löwdin's projections of the states", "program": "our DFT code", "known_error": "In our tests on 61 crystals, our DFT code and VASP agreed within 0.05 eV on a centre and 1 point on a share nine times in ten, but another choice of orbitals often changes a share by 10 to 60% of itself, and typically moves a centre by 0.1 eV, or by 0.3 for an early metal's d and 0.7 for a metal's p."}, "notes": ["Our DFT code projects the states on free atoms' orbitals, made orthogonal by Löwdin's method, and our own script averages over energy, so counts and shares are approximate.", "A shell's centre is the mean energy of the middle 80% of its filled states, over all its element's atoms, and its marks are the means around their 10% and 90% points. Its count includes its share of the bonds, so a formally empty shell has one too.", "What a shell has below the lowest energy that is counted, as in the 2s bands of N, O and F, is left out, so its count can be short.", "In our tests against measurement (in arXiv:1505.05245 and arXiv:2007.11150), r²SCAN put the d states of Zn and Cd 1.6 to 3.2 eV too high.", "Energies are from the valence-band top, and states are counted down to −12 eV, or −17 for Cd 4d. A shell may have gaps between its marks, so its centre is a mean and needn't be a level. Weight in a distant band can pull a mark far out, and the centre too.", "The shares of the highest filled and the lowest empty state are means over any states that are degenerate with them. Those within 0.3 eV can differ, since a flatter band nearby can outweigh that state.", "The rest of the states lies in shells that aren't named, such as most elements' outer s, or in no orbital, as between the atoms. Most metals' empty p shells aren't projected on, so their neighbours' counts and shares take in part of that weight.", "The remaining notes are on the crystal's structure and ground state.", "The gap in r²SCAN+rVV10 is typically 20 to 30% too narrow, by our tests."], "values": {"filled_shells": {"Cd 4d": {"electrons_per_atom": 10.0, "centre_eV": -5.61, "lower_mark_eV": -6.5, "upper_mark_eV": -3.8}, "H 1s": {"electrons_per_atom": 0.5, "centre_eV": -6.02, "lower_mark_eV": -8.2, "upper_mark_eV": -3.0}, "C 2p": {"electrons_per_atom": 2.4, "centre_eV": -4.73, "lower_mark_eV": -9.1, "upper_mark_eV": -0.8}, "O 2p": {"electrons_per_atom": 4.9, "centre_eV": -2.98, "lower_mark_eV": -7.1, "upper_mark_eV": -0.4}}, "shares_within_0.3_eV_of_the_valence_band_top_percent": {"O 2p": 86, "C 2p": 7, "Cd 4d": 4, "H 1s": 1, "the rest": 2}, "shares_within_0.3_eV_of_the_conduction_band_bottom_percent": {"C 2p": 68, "O 2p": 28, "the rest": 3}, "shares_of_the_highest_filled_state_percent": {"O 2p": 82, "C 2p": 12, "Cd 4d": 4, "H 1s": 1, "the rest": 1}, "shares_of_the_lowest_empty_state_percent": {"C 2p": 68, "O 2p": 29, "the rest": 3}}, "structure": {"cell": {"a": 6.531, "b": 7.634, "c": 7.623, "alpha": 69.29, "beta": 90.03, "gamma": 68.73}, "sites": [["Cd", "2i", 0.1564, 0.3216, 0.3915], ["H", "2i", 0.146, 0.7795, 0.028], ["H", "2i", 0.167, 0.7858, 0.7227], ["H", "2i", 0.2385, 0.5496, 0.8503], ["H", "2i", 0.4342, 0.832, 0.4088], ["H", "2i", 0.4224, 0.6433, 0.5741], ["H", "2i", 0.4869, 0.2046, 0.8526], ["C", "2i", 0.0344, 0.9044, 0.0619], ["C", "2i", 0.0438, 0.1528, 0.7521], ["C", "2i", 0.3551, 0.1883, 0.1188], ["C", "2i", 0.4658, 0.0989, 0.9834], ["O", "2i", -0.0176, 0.6616, 0.3302], ["O", "2i", 0.1376, 0.0263, 0.6789], ["O", "2i", 0.1884, 0.652, 0.7189], ["O", "2i", 0.2906, 0.3777, 0.0749], ["O", "2i", 0.324, 0.0755, 0.2756], ["O", "2i", 0.48, 0.3128, 0.5129]], "relaxed_in": "r²SCAN+rVV10", "starting_structure": "a measured one from the Crystallography Open Database"}, "ground_state": {"method": "r²SCAN+rVV10", "program": "our DFT code", "energy_above_hull_meV_per_atom": 127, "magnetic_order": "none"}, "notes_on_the_results": {"notes": ["The remaining notes are on the crystal's structure and ground state.", "Its volume ends 6% smaller than in the measured structure from which it began. The calculation leaves out thermal and zero-point expansion."]}, "run_times": {"this_property": ["Our DFT code, r²SCAN+rVV10 single point with density of states (34 atoms, 4×4×4 k-mesh, 648-point k-mesh for the density of states): 73 s on 16 vCPUs (AMD EPYC)."]}}